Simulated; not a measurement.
{"formula": "SrCaTc2O8", "space_group": "I-4", "property": "refractive index and optical absorption", "method": {"name": "r²SCAN by independent particles, moved to HSE06's gap, without excitons, local fields, phonons or spin–orbit coupling", "program": "dft", "known_error": "We have no test on magnets, and in our tests on 54 other crystals with direct gaps over 1.2 eV, it missed the refractive index measured below the gap by 3% on average."}, "notes": ["The onsets share the error of HSE06's gap. In our one test on a magnet of a 4d or 5d metal HSE06's gap was about 2 eV wider than the measured one, and in 44 magnetic insulators of 3d metals it missed by 0.7 eV on average.", "Coordinates of k are in the reciprocal axes of the conventional cell.", "The remaining notes are on the crystal's structure and ground state.", "r²SCAN can choose the wrong magnetic order, or give one to a crystal that really has none."], "caution": "Some of these results are doubtful; see the notes after them.", "structure": {"cell": {"a": 5.313, "c": 11.731}, "sites": [["Sr", "2a", 0, 0, 0], ["Ca", "2c", 0, 0.5, 0.25], ["Tc", "2b", 0, 0, 0.5], ["Tc", "2d", 0, 0.5, 0.75], ["O", "8g", 0.1357, 0.2494, 0.4208], ["O", "8g", 0.153, 0.744, 0.8258]], "relaxed_in": "r²SCAN", "starting_structure": "a calculated one from the Alexandria database"}, "values": {"refractive_index_at_long_wavelengths": 2.13, "electronic_permittivity": 4.52, "refractive_index_at_589_nm": 2.33, "refractive_index_at_589_nm_by_polarisation": {"across c": 2.32, "along c": 2.35}, "birefringence_at_long_wavelengths": 0.079, "birefringence_at_589_nm": 0.03, "abbe_number": null, "onset_of_direct_absorption_at_1_per_μm_eV": 1.89, "onset_above_band_gap_eV": 0.27, "onset_of_direct_absorption_at_10_per_μm_eV": 2.74, "direct_absorption_at_589_nm_per_μm": 2.4, "efficiency_of_an_ideal_solar_cell_0.5_μm_thick_by_direct_absorption_percent": 17.6}, "ground_state": {"method": "r²SCAN", "program": "dft", "energy_above_hull_meV_per_atom": 8, "magnetic_order": "ferrimagnetic"}, "notes_on_the_results": {"notes": ["Every transition is moved up by 1.41 eV, which makes the least direct gap 1.89 eV, as in HSE06. The band gap in HSE06 is 1.62 eV, and without phonons nothing is absorbed between the two.", "The transition across r²SCAN's least direct gap, at the zone-boundary point k = (0, 0, 1), is forbidden or nearly so: its Kane energy 2|p|²/m is under 0.01 eV. The first transition at that point whose mean Kane energy is 1 eV or more lies 2.87 eV higher.", "Some polarisation reaches 1 per μm at 1.89 eV, and at 2.10 eV all of them do, a spread of 0.20 eV. By axis, it is first reached at 1.89 eV across c and 2.10 eV along c.", "Up to 9 eV, the mean ε₂, smoothed by 0.1 eV, has 6 peaks, of which the lowest in energy and the most prominent are 0.78 at 2.1 eV, 0.92 at 2.8 eV, 5.0 at 5.4 eV and 6.7 at 8.7 eV.", "Light of 589 nm lies above the direct gap, so the index there is the real part of a complex one, which we haven't tested and which can change fast with the wavelength. The mean index doesn't rise from 656 nm to 486, where it is 2.41 and 2.21, so it has no Abbe number.", "Sunlight (AM1.5G) offers 24.7 mA/cm² above the band gap of 1.62 eV, of which a film 500 nm thick on a mirror, with no reflection at its front, absorbs 14.6 by direct transitions. With only the radiative loss of a perfect absorber with that gap, a film's efficiency would be 17.6%. That is as uncertain as the absorption near the edge.", "The shift exceeds the gap that it corrects, so the strength of the absorption near the edge is uncertain. Where that absorption is strong, the index is uncertain too, even at long wavelengths. In a magnet one shift for all transitions is crude, and those within an ion's own shell, which colour many such crystals, are missing.", "HSE06 can hold up moments and open a false gap in a compound of a 4d or 5d metal that is really a metal, as many ruthenates and molybdates are.", "The remaining notes are on the crystal's structure and ground state.", "Its opposed Tc moments are equal, as in an antiferromagnet, and it counts as ferrimagnetic only because no symmetry relates their sites.", "Without a U, the gap in r²SCAN of a compound with moments on an open d shell can be several times too narrow."]}, "run_times": {"this_property": ["HSE06 single point (12 atoms, 4×4×4 k-mesh, spin-polarised): 11 s on 16 vCPUs (AMD EPYC).", "r²SCAN single point with independent-particle optics (12 atoms, 600 k-points, 106 bands, k·p interpolation between the k-points, spin-polarised): 1.7 min on 16 vCPUs (Intel Xeon).", "r²SCAN single point with independent-particle optics (12 atoms, 600 k-points, 1 k-point for the optics, 35 empty bands, spin-polarised): 55 s on 16 vCPUs (Intel Xeon).", "Together these used 45 vCPU-minutes."]}}